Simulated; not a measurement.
{"formula": "K2MgBr6", "space_group": "C2/m", "property": "orbital make-up of the electronic states", "method": {"name": "r²SCAN+rVV10, with Löwdin's projections of the states", "program": "our DFT code", "known_error": "In our tests on 61 crystals, our DFT code and VASP agreed within 0.05 eV on a centre and 1 point on a share nine times in ten, but another choice of orbitals often changes a share by 10 to 60% of itself, and typically moves a centre by 0.1 eV, or by 0.3 for an early metal's d and 0.7 for a metal's p."}, "notes": ["Our DFT code projects the states on free atoms' orbitals, made orthogonal by Löwdin's method, and our own script averages over energy, so counts and shares are approximate.", "A shell's centre is the mean energy of the middle 80% of its filled states, over all its element's atoms, and its marks are the means around their 10% and 90% points. Its count includes its share of the bonds, so a formally empty shell has one too.", "Energies are from the Fermi level, and states are counted down to −17 eV. A shell may have gaps between its marks, so its centre is a mean and needn't be a level. Weight in a distant band can pull a mark far out, and the centre too.", "Densities of states are of both spins, and are converged to about 5%, except beside narrow peaks and in dips. Those at the Fermi level are averaged over about 0.1 eV, so beside a steep edge they take in its tail.", "The empty d shell of K isn't projected on, though those of Ca, Sr and Ba are. So the other atoms' figures take in part of that weight, and can read up to about a fifth higher than they would beside one of those three.", "The rest of the states lies in shells that aren't named, such as most elements' outer s, or in no orbital, as between the atoms. Most metals' empty p shells aren't projected on, so their neighbours' counts and shares take in part of that weight.", "These states are calculated without spin–orbit coupling, which would split Br 4p."], "caution": "The crystal's structure or ground state is in some doubt; see the notes after the results.", "structure": {"cell": {"a": 13.318, "b": 5.847, "c": 7.49, "beta": 104.33}, "sites": [["K", "4i", 0.3345, 0, 0.2778], ["Mg", "2a", 0, 0, 0], ["Br", "4i", 0.1622, 0, 0.8819], ["Br", "8j", 0.0982, 0.2527, 0.3035]], "relaxed_in": "r²SCAN+rVV10", "starting_structure": "a calculated one from the Alexandria database"}, "values": {"filled_shells": {"K 3p": {"electrons_per_atom": 6.0, "centre_eV": -12.66, "lower_mark_eV": -12.7, "upper_mark_eV": -12.5}, "Br 4p": {"electrons_per_atom": 5.5, "centre_eV": -2.17, "lower_mark_eV": -4.0, "upper_mark_eV": -1.0}}, "states_at_the_fermi_level_per_eV_per_atom": 0.11, "mean_states_per_eV_per_atom_in_ranges_from_the_fermi_level": {"−1.5 to 0 eV": 0.75, "−0.3 to 0 eV": 0.11, "0 to 0.3 eV": 0.11, "0 to 1.5 eV": 0.15}, "shares_at_the_fermi_level_percent": {"Br 4p": 97, "the rest": 3}, "states_at_the_fermi_level_per_eV_per_atom_of_its_element": {"Br 4p": 0.15}}, "ground_state": {"method": "r²SCAN+rVV10", "program": "our DFT code", "energy_above_hull_meV_per_atom": 110, "magnetic_order": "none"}, "notes_on_the_results": {"notes": ["Within 1.5 eV of the Fermi level the density of states, per eV and atom and averaged over about 0.1 eV, is highest (1.74) at −0.95 eV. Within 1.5 eV of the Fermi level it is lowest (0.000) at the upper end of that range.", "The remaining notes are on the crystal's structure and ground state.", "In our runs, under 1% of the halogen-rich crystals that began from a measured structure were metals without moments. So the real crystal may distort, split its valences or take moments, and have a gap, though HSE06 seldom opened one in such a metal's own structure."]}, "run_times": {"this_property": ["Our DFT code, r²SCAN+rVV10 single point with density of states (9 atoms, 245 k-points, 1,521-point k-mesh for the density of states): 2.1 min on 16 vCPUs (Intel Xeon)."]}}